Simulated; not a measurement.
{"material": "Cu(001) on PbWO₄(101) (scheelite structure)", "family": "metal films on oxides and halides", "design": {"metal": "Cu(001)", "substrate": "PbWO4(101)"}, "interface": "Cu(001) on PbWO₄(101) (scheelite structure)", "metal_structure": "fcc", "model": "A clean film on a clean face, at 0 K. It is strained to a common cell with at least six of its atoms to a layer, and never to a smaller one or a multiple of that, even where the two lattices match, so it usually meets the face at many different sites. The work of adhesion is the work to part them, or twice the metal's surface energy if that is less. The contact angle follows from it by the Young–Dupré equation.", "method": "r²SCAN+rVV10 with PAW at 450 eV, in the DFT code. The learned potential PET-MAD searched for the face's reconstruction and the film's placing, and DFT relaxed the lowest that it found, with the ceramic's lower half held and the film's outer layers rigid. There is no dipole correction. Each material's crystal and surface energy, and an insulator's band edges, were calculated once beforehand, and aren't among this design's timed runs.", "check_against_measurements": {"summary": "The work of adhesion was compared with published wetting, mostly read at second hand (Harding 1970, Ogino 1973, Li 1992, Gladkikh 2015, and others). Nearly all is of liquid drops, whose works were divided by 0.78, the median ratio of the liquids' measured tensions to the calculated surface energies. On 46 pairs, changes were 0.73 J/m² off, against 0.84 for predicting none, but changes of substrate alone were no better than predicting none, and Fe, Co and Ni on silica came out about 1 J/m² too low. So the least change is supported only for a change of metal. A single contact angle, fitted to all pairs, does better, at 0.60. Pairs that reacted in the laboratory were left out, though some are allowed here, such as Ti on MgO. The angle was not scored, and the height and the barrier are unchecked. Three pairs that were found later, on Y₂O₃ and BaTiO₃, were missed by 0.4 to 0.6 J/m², and leave those figures nearly as they are. Only 16 of the listed crystals were compared, so the rest are unchecked, as are films of Sb, Bi and compounds.", "properties": {"work of adhesion": {"bar": "missed, with an error in a change of 0.73 J/m² where at most 0.45 was allowed, and 73% of signs right where 80% were needed", "least_change_taken_as_resolved": "0.8 J/m²"}}, "failed": {"a work of adhesion's change between two substrates": "an error in a change of 0.68 J/m², against a bar of 0.45 and 0.60 for predicting no change"}}, "known_limit": "The work to part is the strained film's, while the metal's surface energy is the unstrained one. The contact angle, the cap on the work of adhesion and any interface energy therefore mix the two, and may be biased where the strain changes the film's area by over 5%, as it does in this cell. The size of that bias wasn't calculated.", "warnings": ["There is no Hubbard U, and no spin unless the metal is a magnet, so electrons that pass to the oxide's cations are poorly described.", "There is no spin–orbit coupling, which weakens the bonds of metallic bismuth, and lowers the conduction edge of a compound of lead or bismuth."], "work_of_adhesion_J_per_m2": 0.72, "work_to_part_J_per_m2": 0.72, "work_to_part_before_sides_relax_J_per_m2": 0.89, "work_to_part_by_PET_MAD_J_per_m2": 0.47, "given_back_as_sides_relax_J_per_m2": {"film": 0.05, "ceramic": 0.12}, "contact_angle_degrees": 130, "metal_surface_energy_J_per_m2": 2.02, "ceramic_surface_energy_mean_of_both_faces_J_per_m2": 0.5, "first_layer_above_highest_ceramic_atom_angstrom": 2.11, "first_layer_to_nearest_ceramic_atom": {"Cu–Pb": {"least_angstrom": 2.73, "mean_angstrom": 3.29, "film_atoms": 6, "film_atoms_near_the_least": 2, "near_means_within_angstrom": 0.35}, "Cu–O": {"least_angstrom": 2.07, "mean_angstrom": 2.91, "film_atoms": 6, "film_atoms_near_the_least": 1, "near_means_within_angstrom": 0.35}, "Cu–W": {"least_angstrom": 3.37, "mean_angstrom": 4.14, "film_atoms": 6, "film_atoms_near_the_least": 2, "near_means_within_angstrom": 0.35}}, "in_the_top_angstrom_of_a_cell_of_the_bare_face": "3 O and 1 Pb", "area_angstrom2": 35.8, "film_principal_strains": [0.0109, -0.0699], "angle_as_laid_between_film_shortest_in_plane_bond_and_face_shortest_repeat_degrees": 25.7, "k_mesh": [5, 4, 1], "electron_barrier_with_HSE06_edges_eV": 1.78, "ceramic_HSE06_gap_on_its_mesh_eV": 4.36, "barrier_range_over_the_middle_atoms_eV": 0.28, "barrier_definition": "The bulk's HSE06 conduction edge, lined up on the electrostatic potential at the slab's middle atoms, less the slab's r²SCAN+rVV10 Fermi level. The range is the span of those atoms' line-ups. That span is between single sites of a thin, relaxed slab, and isn't the mean's error. In 173 test designs the innermost atoms alone moved the mean by at most about 0.25 eV.", "bulk_HSE06_and_r2SCAN_edges_seconds_on_16_CPUs": 376, "crystals": ["PbWO₄ is indexed in I41/a, with a = 5.452 Å, c = 11.933 Å, as DFT relaxed it. It started from the Crystallography Open Database's entry 9009813, which PET-MAD relaxed first."], "structure_relaxed_by_PET_MAD": {"cell_angstrom": [[2.092, 5.035, 0.0], [-7.104, 0.0, 0.0], [0.0, 0.0, 27.358]], "elements": ["Pb", "O", "O", "O", "W", "O", "O", "W", "O", "O", "O", "Pb", "Pb", "O", "O", "O", "W", "O", "O", "W", "O", "O", "O", "Pb", "Cu", "Cu", "Cu", "Cu", "Cu", "Cu", "Cu", "Cu", "Cu", "Cu", "Cu", "Cu", "Cu", "Cu", "Cu", "Cu", "Cu", "Cu", "Cu", "Cu", "Cu", "Cu", "Cu", "Cu"], "positions_angstrom": [[-4.394, 4.64, 5.634], [0.214, 3.898, 5.5], [-2.516, 3.131, 6.036], [-4.438, 0.892, 6.412], [-0.858, 3.158, 6.676], [-0.282, 1.444, 6.914], [-4.953, 3.486, 7.589], [-4.372, 1.792, 7.921], [-0.746, 4.036, 8.24], [-2.745, 1.899, 8.644], [-5.393, 0.873, 9.067], [-0.826, 0.343, 9.182], [-2.213, 3.887, 10.358], [-4.773, 3.324, 10.536], [-0.346, 2.195, 11.05], [-2.232, 0.022, 11.558], [-5.783, 2.386, 11.673], [-5.142, 0.731, 11.968], [-2.731, 2.681, 12.649], [-2.232, 1.006, 13.039], [1.369, 3.21, 13.244], [-0.677, 1.024, 13.933], [-3.384, 0.369, 14.248], [-3.789, 4.475, 13.964], [-5.885, 5.924, 16.192], [-3.763, 8.388, 16.386], [-8.296, 5.894, 16.227], [-6.139, 8.4, 16.395], [-10.651, 5.906, 16.491], [-8.506, 8.397, 16.464], [-4.876, 7.154, 18.201], [-4.721, 4.645, 18.213], [-7.229, 7.101, 18.161], [-7.063, 4.664, 18.142], [-9.585, 7.149, 18.244], [-9.417, 4.635, 18.218], [-5.968, 5.893, 20.077], [-3.737, 8.41, 20.077], [-8.336, 5.893, 20.077], [-6.105, 8.41, 20.077], [-10.703, 5.893, 20.077], [-8.473, 8.41, 20.077], [-4.852, 7.152, 21.858], [-4.715, 4.634, 21.858], [-7.22, 7.152, 21.858], [-7.083, 4.634, 21.858], [-9.588, 7.152, 21.858], [-9.45, 4.634, 21.858]]}, "structure_relaxed_by_DFT": {"cell_angstrom": [[2.092, 5.035, 0.0], [-7.104, 0.0, 0.0], [0.0, 0.0, 27.358]], "elements": ["Pb", "O", "O", "O", "W", "O", "O", "W", "O", "O", "O", "Pb", "Pb", "O", "O", "O", "W", "O", "O", "W", "O", "O", "O", "Pb", "Cu", "Cu", "Cu", "Cu", "Cu", "Cu", "Cu", "Cu", "Cu", "Cu", "Cu", "Cu", "Cu", "Cu", "Cu", "Cu", "Cu", "Cu", "Cu", "Cu", "Cu", "Cu", "Cu", "Cu"], "positions_angstrom": [[-4.394, 4.64, 5.634], [0.214, 3.898, 5.5], [-2.516, 3.131, 6.036], [-4.438, 0.892, 6.412], [-0.858, 3.158, 6.676], [-0.282, 1.444, 6.914], [-4.953, 3.486, 7.589], [-4.372, 1.792, 7.921], [-0.746, 4.036, 8.24], [-2.745, 1.899, 8.644], [-5.393, 0.873, 9.067], [-0.826, 0.343, 9.182], [-2.219, 3.883, 10.418], [-4.794, 3.367, 10.513], [-0.346, 2.195, 10.993], [-2.264, 0.018, 11.473], [-5.794, 2.409, 11.647], [-5.1, 0.776, 11.936], [-2.791, 2.66, 12.628], [-2.272, 0.977, 12.983], [1.314, 3.233, 13.212], [-0.688, 1.03, 13.801], [-3.367, 0.269, 14.21], [-3.806, 4.502, 13.971], [-5.901, 5.911, 16.217], [-3.739, 8.379, 16.337], [-8.308, 5.896, 16.192], [-6.117, 8.389, 16.338], [-10.664, 5.894, 16.428], [-8.484, 8.388, 16.424], [-4.859, 7.153, 18.152], [-4.715, 4.636, 18.169], [-7.217, 7.102, 18.118], [-7.063, 4.646, 18.095], [-9.578, 7.13, 18.183], [-9.416, 4.625, 18.167], [-5.959, 5.884, 20.018], [-3.729, 8.401, 20.018], [-8.327, 5.884, 20.018], [-6.097, 8.401, 20.018], [-10.695, 5.884, 20.018], [-8.465, 8.401, 20.018], [-4.844, 7.142, 21.798], [-4.706, 4.625, 21.798], [-7.212, 7.142, 21.798], [-7.074, 4.625, 21.798], [-9.58, 7.142, 21.798], [-9.442, 4.625, 21.798]]}, "run_times": ["search of a film's placings with PET-MAD (48 atoms): 40 s on 16 vCPUs (AMD EPYC).", "r²SCAN+rVV10 relaxation of a slab, 5 runs (24 to 48 atoms): 42 to 166 s each on 16 vCPUs (AMD EPYC, Intel Xeon).", "r²SCAN+rVV10 levels of a slab (48 atoms): 31 s on 16 vCPUs (AMD EPYC)."]}